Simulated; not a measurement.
{"formula": "RhPdPt2", "space_group": "P4/mmm", "property": "relaxed structure and formation energy", "method": {"name": "r²SCAN", "program": "dft", "known_error": "On alloys and other crystals with few anions or none in our tests, it missed measured formation enthalpies by 0.05 eV per atom and volumes by 1.5% on average. Its competing phases and elements may have used any of our builds. Put on one zero, their energies agreed within 0.13 meV per atom in nine of ten, but about one magnetic run in fifty ended in another state."}, "notes": ["A learned potential took the relaxation's first steps, and DFT finished it. No distortion of lower symmetry was looked for, except any that an order of spins or orbitals brings, so the crystal may be unstable against one.", "The values with spin–orbit coupling rest on a further run, with no atom moved and the spins started along c. All the others leave it out.", "The hull is built from a list of measured and predicted phases of these elements, in the same method. Most of those were relaxed by a learned potential and then loosely by DFT, which in a few left the potential's cell as it was.", "In our tests the cohesive energies of 22 transition metals missed by 0.4 eV per atom on average, and a compound carries its elements' errors in proportion.", "The states at the Fermi level are averaged over about 0.1 eV.", "The formation energy is relative to fcc Rh, fcc Pd (ferromagnetic in r²SCAN, unlike the real metal; the moments lower that metal by about 10 meV per Pd atom) and fcc Pt.", "Our list of phases has no other structure of this formula, so none was compared.", "The magnetic orders were compared without spin–orbit coupling, which is strong on Rh, and can change which is lowest.", "r²SCAN can give a metal moments that are too large, or that the real one lacks, and can choose the wrong order."], "values": {"formation_energy_eV_per_atom": 0.0, "energy_above_hull_meV_per_atom": 34, "cohesive_energy_eV_per_atom": 5.23, "band_gap_eV": 0.0, "states_at_fermi_level_per_eV_per_atom": 1.35, "unenhanced_sommerfeld_coefficient_mJ_per_K2_per_mol_of_atoms": 3.19, "density_g_per_cm3": 16.75, "volume_Å3_per_atom": 14.85, "magnetic_order": "ferromagnetic", "kind_of_order_is_decided_in_this_method": true, "net_moment_μB_per_formula_unit": 1.94, "formation_energy_with_spin_orbit_eV_per_atom": -0.007, "band_gap_with_spin_orbit_eV": 0.0, "states_at_fermi_level_with_spin_orbit_per_eV_per_atom": 1.42, "dimensions_of_bonding": 3, "is_polar": false, "nearest_neighbours_Å": {"Pt–Pt": 2.76, "Rh–Pd": 2.76}, "neighbours": {"Rh": "4 Pd at 2.76 Å and 8 Pt at 2.76 Å [cuboctahedron]", "Pd": "4 Rh at 2.76 Å and 8 Pt at 2.76 Å [cuboctahedron]", "Pt": "4 Pt at 2.76 Å, 4 Rh at 2.76 Å and 4 Pd at 2.76 Å [cuboctahedron]"}, "shortest_distances_of_other_pairs_Å": {"Rh–Rh": 3.9, "Pd–Pd": 3.9}, "lowest_mixture_of_other_formulas": [{"formula": "PdPt", "space_group": "R-3m", "share_of_atoms": 0.5, "formation_energy_eV_per_atom": -0.04, "structure_is_from": "the Materials Project"}, {"formula": "RhPt", "space_group": "I4_1/amd", "share_of_atoms": 0.5, "formation_energy_eV_per_atom": -0.029, "structure_is_from": "Alexandria"}], "energy_above_that_mixture_meV_per_atom": 34}, "structure": {"cell": {"a": 3.902, "c": 3.902}, "sites": [["Rh", "1a", 0, 0, 0], ["Pd", "1c", 0.5, 0.5, 0], ["Pt", "2e", 0, 0.5, 0.5]], "relaxed_in": "r²SCAN", "before_relaxation": {"source": "a calculated one from the Alexandria database", "space_group": "P4/mmm", "cell": {"a": 3.913, "c": 3.967}, "sites": [["Rh", "1a", 0, 0, 0], ["Pd", "1c", 0.5, 0.5, 0], ["Pt", "2e", 0, 0.5, 0.5]]}}, "run_times": {"relaxation_and_ground_state": ["The learned potential PET-MAD, first guess at the structure, which DFT may not use (4 atoms): 13 s on 4 vCPUs (AMD EPYC).", "r²SCAN single point, 14 runs: from 4 s (4 atoms, 686 k-points, light settings) to 19 s (8 atoms, 384 k-points, spin-polarised, light settings) on 4 vCPUs, summing to 2.2 min.", "r²SCAN single point, 3 runs (8 atoms, spin-polarised): from 11 s (7×7×7 k-mesh, light settings) to 42 s (1,728 k-points) on 16 vCPUs (Intel Xeon), summing to 86 s.", "r²SCAN relaxation, 2 runs (4 atoms, 600 k-points, spin-polarised, 4 steps): 13 to 16 s each on 4 vCPUs.", "r²SCAN relaxation, 4 runs (spin-polarised): from 14 s (8 atoms, 300 k-points, 5 steps) to 56 s (8 atoms, 1,728 k-points, 4 steps) on 16 vCPUs (Intel Xeon), summing to 2.3 min.", "r²SCAN single point (4 atoms, 686 k-points, spin-polarised, light settings): 40 s on 4 vCPUs (Intel Xeon).", "r²SCAN single point with band energies (4 atoms, 3,456 k-points, bands at 333 k-points, spin-polarised): 21 s on 16 vCPUs (Intel Xeon).", "r²SCAN single point with density of states (4 atoms, 2,662 k-points, spin-polarised): 13 s on 16 vCPUs (Intel Xeon).", "r²SCAN+SOC single point with density of states (4 atoms, 2,662 k-points): 18 s on 16 vCPUs (AMD EPYC).", "Together these used 87 vCPU-minutes."]}}